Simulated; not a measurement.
{"material": "amorphous Sb₁₆Te₈₄", "nominal_atomic_percent": {"Sb": 16.0, "Te": 84.0}, "how_its_cells_were_made": "A learned potential (a NEP) cooled 6 melts of about 100 atoms (starting temperature 1200 K) at 0.7 to 2.1 K/ps, under 0.3 GPa, and another, PET-MAD, annealed them. VASP, in r²SCAN+rVV10 without spin, then relaxed each glass's atoms and volume at 0 K. The melts were cooled under a load, which was chosen to bring six trial glasses near their measured densities. So fast a quench leaves more disorder than a real glass has, and the composition may really crystallise or unmix.", "remarks": ["Some of these results are doubtful; see the notes after them."], "cell": "Number 1 of 5. One cell's values scatter about the glass's.", "atoms_in_the_cell": {"Sb": 16, "Te": 84}, "structure": {"method": "A learned potential's quench, last relaxed in r²SCAN+rVV10 by our DFT code.", "cubic_cell_side_angstrom": 15.345, "positions_angstrom": {"Sb": [[1.2, 0.57, 3.69], [2.87, 2.02, 12.35], [15.15, 9.61, 2.32], [12.37, 6.69, 6.31], [3.58, 14.91, 8.14], [3.89, 3.27, 1.7], [5.11, 8.03, 11.27], [15.05, 14.31, 0.29], [5.72, 5.55, 5.61], [7.19, 2.82, 12.43], [5.31, 12.52, 5.09], [9.95, 14.78, 12.68], [2.27, 6.63, 4.0], [5.76, 14.21, 12.18], [7.65, 0.6, 3.84], [8.24, 10.95, 12.4]], "Te": [[1.84, 4.76, 10.99], [1.71, 13.89, 11.63], [9.46, 1.42, 10.62], [11.57, 12.04, 9.35], [14.81, 0.34, 12.8], [12.03, 13.24, 4.14], [3.74, 6.74, 1.58], [11.41, 15.0, 7.69], [9.57, 13.19, 5.51], [10.87, 1.82, 5.99], [2.83, 3.71, 4.33], [8.05, 6.73, 6.91], [10.22, 10.44, 7.33], [1.35, 3.43, 0.2], [14.96, 1.88, 1.72], [0.35, 1.95, 9.62], [14.48, 2.02, 5.76], [15.31, 6.91, 7.29], [1.44, 2.84, 7.2], [14.15, 4.63, 4.57], [7.14, 3.07, 2.67], [5.76, 11.71, 13.73], [15.2, 6.77, 2.46], [6.3, 6.91, 13.59], [8.4, 13.28, 10.67], [9.94, 5.37, 4.83], [0.39, 9.41, 6.27], [11.15, 9.75, 11.63], [7.41, 5.43, 10.96], [2.26, 9.8, 4.09], [7.21, 9.5, 10.19], [12.78, 9.79, 4.55], [13.59, 6.09, 12.4], [14.83, 11.67, 14.33], [6.01, 10.12, 1.38], [10.68, 8.72, 3.13], [7.74, 9.24, 5.4], [14.2, 11.38, 8.86], [4.03, 11.74, 2.42], [13.08, 9.08, 0.02], [9.54, 2.48, 0.88], [3.56, 10.23, 12.25], [6.12, 3.14, 7.13], [5.98, 7.81, 2.99], [5.35, 10.02, 6.62], [3.35, 14.73, 13.84], [4.89, 1.45, 10.39], [10.81, 10.56, 0.82], [12.16, 14.38, 0.46], [8.27, 11.87, 3.39], [13.12, 4.58, 14.63], [13.8, 14.12, 6.65], [8.91, 4.26, 14.24], [3.93, 12.73, 9.95], [11.8, 4.03, 2.99], [1.75, 8.82, 10.28], [7.65, 14.06, 1.66], [0.22, 7.78, 13.66], [10.95, 8.04, 8.55], [6.29, 14.65, 7.25], [2.52, 6.0, 13.42], [8.44, 4.17, 8.57], [0.32, 14.57, 8.93], [12.0, 6.54, 1.13], [11.82, 1.46, 14.5], [3.93, 6.72, 7.48], [14.51, 9.54, 11.02], [11.06, 5.13, 10.05], [11.62, 0.64, 3.51], [12.78, 4.46, 8.0], [4.71, 3.58, 13.85], [4.04, 4.31, 9.05], [1.62, 10.21, 0.03], [12.73, 14.79, 11.18], [10.63, 7.49, 13.21], [11.54, 11.98, 13.49], [7.33, 0.27, 14.13], [4.93, 0.28, 4.62], [8.37, 8.51, 14.57], [15.26, 13.37, 3.05], [3.69, 0.39, 1.92], [12.05, 2.37, 10.83], [2.62, 13.03, 6.03], [2.28, 10.82, 8.14]]}}, "density": {"method": "The volume that VASP's r²SCAN+rVV10 gave after the learned potential's quench.", "known_error": "It was about 4% under the measured density in 32 chalcogenide glasses and films.", "g_per_cm3": 5.82}, "thermal_conductivity": {"method": "Calculated by the harmonic theory of Allen and Feldman, in r²SCAN+rVV10 without spin, by our plane-wave PAW DFT code. That relaxed the cell's atoms again at its volume, to 0.003 eV/Å, and found its force constants by perturbation theory, at 300 eV and Γ. They were interpolated to 4×4×4 wavevectors. The long-ranged forces of the Born charges are left out in this cell, where the filled and empty levels at that k-point, which may be a defect's, lie within 0.5 eV, and the levels there are smeared by 0.05 eV. A mode's diffusivity sums its couplings to the others by the heat flux, and we gave that sum's delta function a Gaussian's standard deviation of 0.25 meV, which is four spacings of the lower half of the modes. The modes have Bose–Einstein statistics, and the structure is frozen at every temperature. Anharmonicity, the long free paths of sound waves, any electrons' heat and a film's interfaces are left out.", "known_error": "It usually reads low, and it failed its check on changes. For about 35 chalcogenide glasses and films at room temperature, it gave a median of about 0.75 of the measured value, and 0.6 to 1.15 for eight in ten. Most bulk selenides read about 0.7, as did Ge₂Sb₂Te₅, the best-measured film, while one laboratory's films and two Te-rich glasses mostly read high. It followed the changes among bulk Ge–Ga–Se glasses, but among like tellurides it did worse than assuming none. Other temperatures are unchecked, and many such glasses soften or crystallise below 600 K.", "at_300_k_w_per_m_k": 0.156, "along_x_y_and_z_at_300_k_w_per_m_k": [0.149, 0.164, 0.153], "by_temperature_w_per_m_k": {"100 K": 0.146, "150 K": 0.152, "200 K": 0.154, "250 K": 0.155, "300 K": 0.156, "400 K": 0.156, "500 K": 0.156, "600 K": 0.157}}, "notes_on_the_results": {"remarks": ["2 of the 6 melts showed Bragg peaks at first, and ended amorphous only when cooled again, faster.", "1 of the 6 melts ended with crystallites or stacked layers, and is left out."]}, "run_times": ["r²SCAN+rVV10 relaxation, perturbation theory and Allen–Feldman sums in our DFT code (100 atoms): 4,267 s on 16 vCPUs (AMD EPYC)."]}